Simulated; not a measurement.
{"material": "monolayer ZrSe₃ on Cu(111)", "family": "contacts to monolayer semiconductors", "design": {"channel": "ZrSe3", "contact": "Cu", "face": null}, "system": "monolayer ZrSe₃ on Cu(111)", "channel": "ZrSe₃", "contact": "Cu", "contact_structure": "fcc", "contact_face": "(111)", "method": "One unstrained sheet on a slab of the contact, relaxed in r²SCAN+rVV10 by our DFT code, with 0.1 eV of Gaussian smearing, from a structure that the learned potential PET-MAD had chosen and relaxed. The free sheet's HSE06 band edges, with spin–orbit shifts from r²SCAN in VASP, are placed by the electrostatic potential at the sheet's innermost atoms. The values are the cells' weighted mean.", "check_against_measurements": {"summary": "Against published spectra of 18 monolayers on clean conductors (such as those of Bruix et al.), hole barriers were 0.20 eV off (root mean square, and 0.64 at worst), and the change from one channel to another 0.13 eV off, while three monolayer transistors' electron barriers (Xing et al. and Liu et al.) were 0.16 to 0.63 eV under the calculated ones. The change from one contact to another is much less sure: in those spectra it was 0.23 eV off, no better than predicting no change (0.20), and in devices, mostly of thicker flakes that were calculated as one sheet, it was 0.34 eV off against 0.42, a gain that rests on one laboratory's series, with only 5 of 14 large calculated changes measured at half their size or more. One more measured contact gave no result, as its relaxation didn't settle. A later comparison, with one spectrum each of MoSSe, WSSe, PtTe₂, phosphorene, arsenene and PbI₂ (such as that of Sakano et al.), was worse: their hole barriers were 0.38 eV off (0.73 for phosphorene), and a change of channel 0.41 eV, against 0.73 for predicting none. Beyond those, only the dichalcogenides of Mo and W, PtSe₂, InSe and GaSe were compared. The other properties, the metallic compounds and most of the other contacts weren't.", "properties": {"electron barrier": {"bar": "missed, with an error of 0.23 eV in a change of contact in spectra, against 0.20 for predicting no change, though it met the bar in devices and, over all the spectra, for a change of channel", "least_change_taken_as_resolved": "0.45 eV"}, "hole barrier": {"bar": "missed, with an error of 0.23 eV in a change of contact in spectra, against 0.20 for predicting no change, though it met the bar in devices and, over all the spectra, for a change of channel", "least_change_taken_as_resolved": "0.45 eV"}}, "failed": {"a barrier's change between two contacts, against spectra": "an error in a change of 0.23 eV, against a bar of 0.40 and 0.20 for predicting no change, though it beat that against devices"}}, "limits": "This is an ideal, clean and static contact to an undoped sheet, unlike a metal that is evaporated straight onto one. The free sheet's edges are moved rigidly, which leaves out the contact's screening of the gap and the mixing of their states. Barriers read from transistors can be far lower. Only pure Fe, Co and Ni have spin, and no charge density wave is looked for, though a contact's free top layer can relax into one. The sheet can shift one thin slab's work function by up to about 0.3 eV.", "caution": "Some of these results are doubtful; see the notes after them.", "definitions": "The electron barrier is the sheet's conduction edge less the Fermi level, and the hole barrier the Fermi level less its valence edge. The spacing is between the two facing planes of atoms. The work of separation parts the two without letting either relax.", "free_sheet": {"structure": "ZrSe₃ type", "lattice_A": [3.761, 5.448], "ionisation_energy_eV": 5.752, "electron_affinity_eV": 4.528}, "values": {"electron_barrier_eV": 0.217, "hole_barrier_eV": 1.007, "work_function_of_slab_underside_eV": 4.96, "vacuum_level_change_on_adding_sheet_eV": -0.01, "rigid_work_of_separation_J_per_m2": 1.493, "spacing_between_outer_planes_A": 2.326}, "cells": [{"contact_thickness": "5 planes", "contact_strains": [-0.0006, -0.0042], "area_A2": 81.97, "weight": 0.5, "values": {"electron_barrier_eV": 0.214, "hole_barrier_eV": 1.01, "work_function_of_slab_underside_eV": 4.955, "vacuum_level_change_on_adding_sheet_eV": -0.005, "rigid_work_of_separation_J_per_m2": 1.468, "spacing_between_outer_planes_A": 2.336}, "largest_force_eV_per_A": 0.025, "structure_from_learned_potential": {"cell_A": [[-7.522, 0.0, 0.0], [-3.761, -10.897, 0.0], [0.0, 0.0, 30.715]], "symbols": ["Zr", "Zr", "Se", "Se", "Se", "Se", "Se", "Se", "Zr", "Zr", "Se", "Se", "Se", "Se", "Se", "Se", "Zr", "Zr", "Se", "Se", "Se", "Se", "Se", "Se", "Zr", "Zr", "Se", "Se", "Se", "Se", "Se", "Se", "Cu", "Cu", "Cu", "Cu", "Cu", "Cu", "Cu", "Cu", "Cu", "Cu", "Cu", "Cu", "Cu", "Cu", "Cu", "Cu", "Cu", "Cu", "Cu", "Cu", "Cu", "Cu", "Cu", "Cu", "Cu", "Cu", "Cu", "Cu", "Cu", "Cu", "Cu", "Cu", "Cu", "Cu", "Cu", "Cu", "Cu", "Cu", "Cu", "Cu", "Cu", "Cu", "Cu", "Cu", "Cu", "Cu", "Cu", "Cu", "Cu", "Cu", "Cu", "Cu", "Cu", "Cu", "Cu", "Cu", "Cu", "Cu", "Cu", "Cu", "Cu", "Cu", "Cu", "Cu", "Cu", "Cu", "Cu", "Cu", "Cu", "Cu", "Cu", "Cu", "Cu", "Cu", "Cu"], "positions_A": [[-15.046, -15.772, 22.078], [-13.175, -13.052, 19.03], [-15.046, -14.482, 17.456], [-13.17, -14.584, 23.699], [-15.048, -11.628, 17.445], [-13.171, -11.533, 23.688], [-15.046, -13.052, 21.005], [-13.16, -10.328, 20.095], [-11.285, -15.766, 22.085], [-9.398, -13.053, 19.03], [-11.284, -14.437, 17.507], [-9.402, -14.584, 23.7], [-11.285, -11.675, 17.517], [-9.402, -11.533, 23.688], [-11.285, -13.053, 21.002], [-9.411, -10.328, 20.095], [-11.286, -10.342, 22.086], [-9.404, -7.604, 19.12], [-11.285, -8.937, 17.466], [-9.404, -9.173, 23.715], [-11.284, -6.281, 17.601], [-9.406, -6.048, 23.699], [-11.284, -7.614, 21.079], [-9.397, -4.878, 20.094], [-7.525, -10.336, 22.08], [-5.645, -7.604, 19.121], [-7.522, -8.936, 17.602], [-5.646, -9.173, 23.714], [-7.524, -6.277, 17.469], [-5.642, -6.048, 23.7], [-7.523, -7.593, 21.08], [-5.65, -4.878, 20.094], [0.001, -0.028, 15.194], [-6.27, -10.918, 15.191], [-1.244, -2.181, 15.224], [-8.772, -10.919, 15.191], [-3.759, -2.183, 15.296], [-2.508, -4.338, 15.19], [-6.275, -2.18, 15.224], [-5.01, -4.337, 15.19], [-3.76, -6.522, 15.196], [-7.52, -4.332, 15.196], [-6.272, -6.521, 15.216], [-5.008, -8.728, 15.217], [-8.769, -6.521, 15.218], [-7.522, -8.727, 15.195], [-10.034, -8.729, 15.216], [-10.03, -10.17, 13.171], [-5.015, -10.17, 13.171], [-7.522, -1.453, 13.171], [-7.522, -10.17, 13.171], [-2.507, -1.453, 13.171], [-1.254, -3.632, 13.171], [-5.015, -1.453, 13.171], [-3.761, -3.632, 13.171], [-2.507, -5.812, 13.171], [-6.268, -3.632, 13.171], [-5.015, -5.812, 13.171], [-3.761, -7.991, 13.171], [-7.522, -5.812, 13.171], [-6.268, -7.991, 13.171], [-8.776, -7.991, 13.171], [-8.776, -9.444, 11.111], [-3.761, -9.444, 11.111], [-6.268, -0.726, 11.111], [-6.268, -9.444, 11.111], [-1.254, -0.726, 11.111], [-7.522, -2.906, 11.111], [-3.761, -0.726, 11.111], [-2.507, -2.906, 11.111], [-8.776, -5.085, 11.111], [-5.015, -2.906, 11.111], [-3.761, -5.085, 11.111], [-2.507, -7.264, 11.111], [-6.268, -5.085, 11.111], [-5.015, -7.264, 11.111], [-7.522, -7.264, 11.111], [-7.522, -8.717, 9.049], [-10.03, -8.717, 9.049], [-5.015, 0.0, 9.049], [-5.015, -8.717, 9.049], [0.0, 0.0, 9.049], [-6.268, -2.179, 9.049], [-6.268, -10.896, 9.049], [-1.254, -2.179, 9.049], [-7.522, -4.359, 9.049], [-3.761, -2.179, 9.049], [-2.507, -4.359, 9.049], [-8.776, -6.538, 9.049], [-5.015, -4.359, 9.049], [-3.761, -6.538, 9.049], [-6.268, -6.538, 9.049], [-6.268, -7.991, 7.0], [-8.776, -7.991, 7.0], [-7.522, -10.17, 7.0], [-3.761, -7.991, 7.0], [-10.03, -10.17, 7.0], [-5.015, -1.453, 7.0], [-5.015, -10.17, 7.0], [-7.522, -1.453, 7.0], [-6.268, -3.632, 7.0], [-2.507, -1.453, 7.0], [-1.254, -3.632, 7.0], [-7.522, -5.812, 7.0], [-3.761, -3.632, 7.0], [-2.507, -5.812, 7.0], [-5.015, -5.812, 7.0]]}, "structure_after_dft": {"cell_A": [[-7.522, 0.0, 0.0], [-3.761, -10.897, 0.0], [0.0, 0.0, 30.715]], "symbols": ["Zr", "Zr", "Se", "Se", "Se", "Se", "Se", "Se", "Zr", "Zr", "Se", "Se", "Se", "Se", "Se", "Se", "Zr", "Zr", "Se", "Se", "Se", "Se", "Se", "Se", "Zr", "Zr", "Se", "Se", "Se", "Se", "Se", "Se", "Cu", "Cu", "Cu", "Cu", "Cu", "Cu", "Cu", "Cu", "Cu", "Cu", "Cu", "Cu", "Cu", "Cu", "Cu", "Cu", "Cu", "Cu", "Cu", "Cu", "Cu", "Cu", "Cu", "Cu", "Cu", "Cu", "Cu", "Cu", "Cu", "Cu", "Cu", "Cu", "Cu", "Cu", "Cu", "Cu", "Cu", "Cu", "Cu", "Cu", "Cu", "Cu", "Cu", "Cu", "Cu", "Cu", "Cu", "Cu", "Cu", "Cu", "Cu", "Cu", "Cu", "Cu", "Cu", "Cu", "Cu", "Cu", "Cu", "Cu", "Cu", "Cu", "Cu", "Cu", "Cu", "Cu", "Cu", "Cu", "Cu", "Cu", "Cu", "Cu", "Cu", "Cu", "Cu"], "positions_A": [[-15.048, -15.769, 22.072], [-13.172, -13.047, 19.072], [-15.049, -14.446, 17.492], [-13.17, -14.572, 23.679], [-15.048, -11.648, 17.493], [-13.169, -11.521, 23.682], [-15.048, -13.048, 21.047], [-13.166, -10.329, 20.095], [-11.287, -15.764, 22.076], [-9.403, -13.047, 19.072], [-11.287, -14.406, 17.538], [-9.405, -14.572, 23.678], [-11.288, -11.676, 17.548], [-9.404, -11.521, 23.682], [-11.287, -13.047, 21.045], [-9.409, -10.328, 20.095], [-11.287, -10.331, 22.079], [-9.407, -7.601, 19.102], [-11.287, -8.958, 17.509], [-9.407, -9.139, 23.684], [-11.288, -6.252, 17.606], [-9.407, -6.058, 23.683], [-11.287, -7.609, 21.076], [-9.403, -4.871, 20.092], [-7.526, -10.325, 22.075], [-5.645, -7.6, 19.102], [-7.525, -8.955, 17.612], [-5.647, -9.139, 23.684], [-7.526, -6.249, 17.499], [-5.643, -6.058, 23.682], [-7.526, -7.59, 21.076], [-5.649, -4.871, 20.092], [-0.001, -0.037, 15.189], [-6.268, -10.915, 15.179], [-1.254, -2.181, 15.202], [-8.778, -10.915, 15.179], [-3.763, -2.18, 15.274], [-2.508, -4.34, 15.176], [-6.271, -2.182, 15.201], [-5.016, -4.339, 15.176], [-3.763, -6.521, 15.2], [-7.524, -4.327, 15.191], [-6.273, -6.522, 15.21], [-5.011, -8.734, 15.212], [-8.774, -6.521, 15.21], [-7.523, -8.734, 15.202], [-10.036, -8.735, 15.211], [-10.03, -10.17, 13.164], [-5.015, -10.17, 13.164], [-7.522, -1.453, 13.164], [-7.522, -10.17, 13.164], [-2.507, -1.453, 13.164], [-1.254, -3.632, 13.164], [-5.015, -1.453, 13.164], [-3.761, -3.632, 13.164], [-2.507, -5.812, 13.164], [-6.268, -3.632, 13.164], [-5.015, -5.812, 13.164], [-3.761, -7.991, 13.164], [-7.522, -5.812, 13.164], [-6.268, -7.991, 13.164], [-8.776, -7.991, 13.164], [-8.776, -9.444, 11.105], [-3.761, -9.444, 11.105], [-6.268, -0.726, 11.105], [-6.268, -9.444, 11.105], [-1.254, -0.726, 11.105], [-7.522, -2.906, 11.105], [-3.761, -0.726, 11.105], [-2.507, -2.906, 11.105], [-8.776, -5.085, 11.105], [-5.015, -2.906, 11.105], [-3.761, -5.085, 11.105], [-2.507, -7.264, 11.105], [-6.268, -5.085, 11.105], [-5.015, -7.264, 11.105], [-7.522, -7.264, 11.105], [-7.522, -8.717, 9.052], [-10.03, -8.717, 9.052], [-5.015, 0.0, 9.052], [-5.015, -8.717, 9.052], [0.0, 0.0, 9.052], [-6.268, -2.179, 9.052], [-6.268, -10.896, 9.052], [-1.254, -2.179, 9.052], [-7.522, -4.359, 9.052], [-3.761, -2.179, 9.052], [-2.507, -4.359, 9.052], [-8.776, -6.538, 9.052], [-5.015, -4.359, 9.052], [-3.761, -6.538, 9.052], [-6.268, -6.538, 9.052], [-6.268, -7.991, 7.008], [-8.776, -7.991, 7.008], [-7.522, -10.17, 7.008], [-3.761, -7.991, 7.008], [-10.03, -10.17, 7.008], [-5.015, -1.453, 7.008], [-5.015, -10.17, 7.008], [-7.522, -1.453, 7.008], [-6.268, -3.632, 7.008], [-2.507, -1.453, 7.008], [-1.254, -3.632, 7.008], [-7.522, -5.812, 7.008], [-3.761, -3.632, 7.008], [-2.507, -5.812, 7.008], [-5.015, -5.812, 7.008]]}}, {"contact_thickness": "6 planes", "contact_strains": [-0.0006, -0.0042], "area_A2": 81.97, "weight": 0.5, "values": {"electron_barrier_eV": 0.22, "hole_barrier_eV": 1.003, "work_function_of_slab_underside_eV": 4.964, "vacuum_level_change_on_adding_sheet_eV": -0.015, "rigid_work_of_separation_J_per_m2": 1.519, "spacing_between_outer_planes_A": 2.316}, "largest_force_eV_per_A": 0.026, "structure_from_learned_potential": {"cell_A": [[-7.522, 0.0, 0.0], [-3.761, -10.897, 0.0], [0.0, 0.0, 32.808]], "symbols": ["Zr", "Zr", "Se", "Se", "Se", "Se", "Se", "Se", "Zr", "Zr", "Se", "Se", "Se", "Se", "Se", "Se", "Zr", "Zr", "Se", "Se", "Se", "Se", "Se", "Se", "Zr", "Zr", "Se", "Se", "Se", "Se", "Se", "Se", "Cu", "Cu", "Cu", "Cu", "Cu", "Cu", "Cu", "Cu", "Cu", "Cu", "Cu", "Cu", "Cu", "Cu", "Cu", "Cu", "Cu", "Cu", "Cu", "Cu", "Cu", "Cu", "Cu", "Cu", "Cu", "Cu", "Cu", "Cu", "Cu", "Cu", "Cu", "Cu", "Cu", "Cu", "Cu", "Cu", "Cu", "Cu", "Cu", "Cu", "Cu", "Cu", "Cu", "Cu", "Cu", "Cu", "Cu", "Cu", "Cu", "Cu", "Cu", "Cu", "Cu", "Cu", "Cu", "Cu", "Cu", "Cu", "Cu", "Cu", "Cu", "Cu", "Cu", "Cu", "Cu", "Cu", "Cu", "Cu", "Cu", "Cu", "Cu", "Cu", "Cu", "Cu", "Cu", "Cu", "Cu", "Cu", "Cu", "Cu", "Cu", "Cu", "Cu", "Cu", "Cu", "Cu", "Cu", "Cu", "Cu", "Cu"], "positions_A": [[-18.821, -16.314, 24.184], [-16.942, -13.62, 21.154], [-18.819, -15.043, 19.672], [-16.939, -15.14, 25.808], [-18.819, -12.327, 19.506], [-16.933, -12.058, 25.746], [-18.823, -13.592, 23.118], [-16.959, -10.871, 22.146], [-15.059, -16.32, 24.183], [-13.18, -13.619, 21.148], [-15.061, -15.017, 19.552], [-13.181, -15.14, 25.808], [-15.063, -12.263, 19.617], [-13.185, -12.058, 25.746], [-15.058, -13.601, 23.116], [-13.158, -10.871, 22.144], [-15.058, -10.871, 24.126], [-13.178, -8.129, 21.15], [-15.057, -9.494, 19.624], [-13.184, -9.699, 25.766], [-15.058, -6.736, 19.554], [-13.18, -6.605, 25.794], [-15.056, -8.139, 23.118], [-13.18, -5.422, 22.202], [-11.298, -10.871, 24.146], [-9.417, -8.128, 21.153], [-11.293, -9.427, 19.488], [-9.411, -9.7, 25.765], [-11.295, -6.707, 19.681], [-9.417, -6.606, 25.795], [-11.297, -8.15, 23.12], [-9.417, -5.422, 22.201], [0.001, -0.0, 17.311], [-6.267, -10.896, 17.252], [-1.245, -2.157, 17.295], [-8.774, -10.896, 17.256], [-3.76, -2.152, 17.303], [-2.511, -4.343, 17.286], [-6.275, -2.156, 17.292], [-5.011, -4.342, 17.285], [-3.762, -6.552, 17.266], [-7.522, -4.337, 17.265], [-6.274, -6.548, 17.288], [-5.01, -8.735, 17.293], [-8.773, -6.548, 17.287], [-7.523, -8.744, 17.301], [-10.036, -8.736, 17.292], [-10.03, -10.17, 15.245], [-5.015, -10.17, 15.245], [-7.522, -1.453, 15.245], [-7.522, -10.17, 15.245], [-2.507, -1.453, 15.245], [-1.254, -3.632, 15.245], [-5.015, -1.453, 15.245], [-3.761, -3.632, 15.245], [-2.507, -5.812, 15.245], [-6.268, -3.632, 15.245], [-5.015, -5.812, 15.245], [-3.761, -7.991, 15.245], [-7.522, -5.812, 15.245], [-6.268, -7.991, 15.245], [-8.776, -7.991, 15.245], [-8.776, -9.444, 13.182], [-3.761, -9.444, 13.182], [-6.268, -0.726, 13.182], [-6.268, -9.444, 13.182], [-1.254, -0.726, 13.182], [-7.522, -2.906, 13.182], [-3.761, -0.726, 13.182], [-2.507, -2.906, 13.182], [-8.776, -5.085, 13.182], [-5.015, -2.906, 13.182], [-3.761, -5.085, 13.182], [-2.507, -7.264, 13.182], [-6.268, -5.085, 13.182], [-5.015, -7.264, 13.182], [-7.522, -7.264, 13.182], [-7.522, -8.717, 11.112], [-10.03, -8.717, 11.112], [-5.015, 0.0, 11.112], [-5.015, -8.717, 11.112], [0.0, 0.0, 11.112], [-6.268, -2.179, 11.112], [-6.268, -10.896, 11.112], [-1.254, -2.179, 11.112], [-7.522, -4.359, 11.112], [-3.761, -2.179, 11.112], [-2.507, -4.359, 11.112], [-8.776, -6.538, 11.112], [-5.015, -4.359, 11.112], [-3.761, -6.538, 11.112], [-6.268, -6.538, 11.112], [-6.268, -7.991, 9.05], [-8.776, -7.991, 9.05], [-7.522, -10.17, 9.05], [-3.761, -7.991, 9.05], [-10.03, -10.17, 9.05], [-5.015, -1.453, 9.05], [-5.015, -10.17, 9.05], [-7.522, -1.453, 9.05], [-6.268, -3.632, 9.05], [-2.507, -1.453, 9.05], [-1.254, -3.632, 9.05], [-7.522, -5.812, 9.05], [-3.761, -3.632, 9.05], [-2.507, -5.812, 9.05], [-5.015, -5.812, 9.05], [-5.015, -7.264, 7.0], [-7.522, -7.264, 7.0], [-6.268, -9.444, 7.0], [-10.03, -7.264, 7.0], [-8.776, -9.444, 7.0], [-3.761, -0.726, 7.0], [-3.761, -9.444, 7.0], [-6.268, -0.726, 7.0], [-5.015, -2.906, 7.0], [-1.254, -0.726, 7.0], [-7.522, -2.906, 7.0], [-6.268, -5.085, 7.0], [-2.507, -2.906, 7.0], [-8.776, -5.085, 7.0], [-3.761, -5.085, 7.0]]}, "structure_after_dft": {"cell_A": [[-7.522, 0.0, 0.0], [-3.761, -10.897, 0.0], [0.0, 0.0, 32.808]], "symbols": ["Zr", "Zr", "Se", "Se", "Se", "Se", "Se", "Se", "Zr", "Zr", "Se", "Se", "Se", "Se", "Se", "Se", "Zr", "Zr", "Se", "Se", "Se", "Se", "Se", "Se", "Zr", "Zr", "Se", "Se", "Se", "Se", "Se", "Se", "Cu", "Cu", "Cu", "Cu", "Cu", "Cu", "Cu", "Cu", "Cu", "Cu", "Cu", "Cu", "Cu", "Cu", "Cu", "Cu", "Cu", "Cu", "Cu", "Cu", "Cu", "Cu", "Cu", "Cu", "Cu", "Cu", "Cu", "Cu", "Cu", "Cu", "Cu", "Cu", "Cu", "Cu", "Cu", "Cu", "Cu", "Cu", "Cu", "Cu", "Cu", "Cu", "Cu", "Cu", "Cu", "Cu", "Cu", "Cu", "Cu", "Cu", "Cu", "Cu", "Cu", "Cu", "Cu", "Cu", "Cu", "Cu", "Cu", "Cu", "Cu", "Cu", "Cu", "Cu", "Cu", "Cu", "Cu", "Cu", "Cu", "Cu", "Cu", "Cu", "Cu", "Cu", "Cu", "Cu", "Cu", "Cu", "Cu", "Cu", "Cu", "Cu", "Cu", "Cu", "Cu", "Cu", "Cu", "Cu", "Cu", "Cu"], "positions_A": [[-18.819, -16.314, 24.148], [-16.938, -13.611, 21.137], [-18.818, -15.022, 19.67], [-16.939, -15.124, 25.752], [-18.822, -12.293, 19.522], [-16.933, -12.06, 25.722], [-18.821, -13.591, 23.111], [-16.951, -10.871, 22.129], [-15.058, -16.321, 24.148], [-13.18, -13.61, 21.135], [-15.058, -15.01, 19.566], [-13.178, -15.124, 25.752], [-15.064, -12.243, 19.614], [-13.182, -12.059, 25.722], [-15.059, -13.603, 23.112], [-13.166, -10.872, 22.129], [-15.058, -10.87, 24.105], [-13.176, -8.132, 21.138], [-15.054, -9.499, 19.62], [-13.183, -9.679, 25.72], [-15.057, -6.737, 19.571], [-13.178, -6.611, 25.754], [-15.057, -8.138, 23.114], [-13.177, -5.422, 22.168], [-11.297, -10.87, 24.121], [-9.415, -8.132, 21.138], [-11.293, -9.453, 19.526], [-9.413, -9.68, 25.721], [-11.296, -6.724, 19.672], [-9.416, -6.611, 25.754], [-11.296, -8.15, 23.114], [-9.417, -5.422, 22.167], [-0.004, 0.003, 17.286], [-6.267, -10.892, 17.242], [-1.261, -2.153, 17.291], [-8.786, -10.894, 17.244], [-3.766, -2.146, 17.296], [-2.511, -4.343, 17.282], [-6.272, -2.154, 17.291], [-5.02, -4.345, 17.281], [-3.766, -6.554, 17.263], [-7.527, -4.334, 17.263], [-6.272, -6.544, 17.283], [-5.022, -8.736, 17.295], [-8.783, -6.545, 17.283], [-7.528, -8.744, 17.297], [-10.032, -8.737, 17.294], [-10.03, -10.17, 15.241], [-5.015, -10.17, 15.241], [-7.522, -1.453, 15.241], [-7.522, -10.17, 15.241], [-2.507, -1.453, 15.241], [-1.254, -3.632, 15.241], [-5.015, -1.453, 15.241], [-3.761, -3.632, 15.241], [-2.507, -5.812, 15.241], [-6.268, -3.632, 15.241], [-5.015, -5.812, 15.241], [-3.761, -7.991, 15.241], [-7.522, -5.812, 15.241], [-6.268, -7.991, 15.241], [-8.776, -7.991, 15.241], [-8.776, -9.444, 13.181], [-3.761, -9.444, 13.181], [-6.268, -0.726, 13.181], [-6.268, -9.444, 13.181], [-1.254, -0.726, 13.181], [-7.522, -2.906, 13.181], [-3.761, -0.726, 13.181], [-2.507, -2.906, 13.181], [-8.776, -5.085, 13.181], [-5.015, -2.906, 13.181], [-3.761, -5.085, 13.181], [-2.507, -7.264, 13.181], [-6.268, -5.085, 13.181], [-5.015, -7.264, 13.181], [-7.522, -7.264, 13.181], [-7.522, -8.717, 11.122], [-10.03, -8.717, 11.122], [-5.015, 0.0, 11.122], [-5.015, -8.717, 11.122], [0.0, 0.0, 11.122], [-6.268, -2.179, 11.122], [-6.268, -10.896, 11.122], [-1.254, -2.179, 11.122], [-7.522, -4.359, 11.122], [-3.761, -2.179, 11.122], [-2.507, -4.359, 11.122], [-8.776, -6.538, 11.122], [-5.015, -4.359, 11.122], [-3.761, -6.538, 11.122], [-6.268, -6.538, 11.122], [-6.268, -7.991, 9.066], [-8.776, -7.991, 9.066], [-7.522, -10.17, 9.066], [-3.761, -7.991, 9.066], [-10.03, -10.17, 9.066], [-5.015, -1.453, 9.066], [-5.015, -10.17, 9.066], [-7.522, -1.453, 9.066], [-6.268, -3.632, 9.066], [-2.507, -1.453, 9.066], [-1.254, -3.632, 9.066], [-7.522, -5.812, 9.066], [-3.761, -3.632, 9.066], [-2.507, -5.812, 9.066], [-5.015, -5.812, 9.066], [-5.015, -7.264, 7.021], [-7.522, -7.264, 7.021], [-6.268, -9.444, 7.021], [-10.03, -7.264, 7.021], [-8.776, -9.444, 7.021], [-3.761, -0.726, 7.021], [-3.761, -9.444, 7.021], [-6.268, -0.726, 7.021], [-5.015, -2.906, 7.021], [-1.254, -0.726, 7.021], [-7.522, -2.906, 7.021], [-6.268, -5.085, 7.021], [-2.507, -2.906, 7.021], [-8.776, -5.085, 7.021], [-3.761, -5.085, 7.021]]}}], "notes_on_the_results": {"notes": ["in the slab's own method the sheet's conduction edge lies at −0.04 eV from the Fermi level, so with 0.1 eV of smearing electrons enter that band and hold the Fermi level there; the electron barrier uses HSE06's edge with its spin–orbit shift, which lies at +0.26 eV from that one", "a bond in the sheet has changed by over 10%, so the barriers only say where the free sheet's edges would lie"]}, "run_times": ["starting structure from the learned potential PET-MAD, 2 runs (107 to 122 atoms): 70 to 84 s each on 16 vCPUs (AMD EPYC).", "r²SCAN+rVV10 relaxation in our DFT code, 2 runs (107 to 122 atoms): 474 to 843 s each on 60 vCPUs (AMD EPYC, Intel Xeon).", "r²SCAN+rVV10 single point in our DFT code, 2 runs (107 to 122 atoms): 327 to 769 s each on 60 vCPUs (AMD EPYC).", "r²SCAN+rVV10 single points on the whole and its two parts in our DFT code, 2 runs (107 to 122 atoms): 199 to 284 s each on 60 vCPUs (AMD EPYC, Intel Xeon)."]}